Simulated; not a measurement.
{"formula": "CrP2O6", "space_group": "C2/c", "property": "electronic permittivity and Born charges", "method": {"name": "HSE06 perturbation theory, with the ions held, on the structure from r²SCAN+U (U = 1 eV on Cr), in its magnetic order", "program": "dft", "known_error": "In our tests of HSE06 on 15 magnetic insulators, beside four in which it gave no value or didn't finish, the electronic permittivity was typically 6% from the measured one, and no crystal's mean error was much over 10%, except in two compounds of Eu, whose values were 20 and 51% too high."}, "notes": ["The indices and the reflectance, at normal incidence, hold well below the gap and above the vibrations, and the polarisability is by Clausius and Mossotti's relation. A single permittivity is a mean over directions, and the single index and the reflectance follow from the mean electronic permittivity. The principal indices are listed lowest first, and the birefringence is their spread.", "Tensors have x along a and y in the plane of a and b, and a Born tensor is that of the atom at its site's listed position, with a row for each direction of the field. An element's sites are numbered in the structure's order.", "The structure's stability wasn't tested in HSE06.", "The remaining notes are on the crystal's structure and ground state.", "In our tests on oxides, the gap in r²SCAN with a U missed measured ones by 0.5 eV on average, and was about as often too wide as too narrow.", "r²SCAN+U can choose the wrong magnetic order, or give one to a crystal that really has none."], "structure": {"cell": {"a": 10.193, "b": 9.018, "c": 4.966, "beta": 109.51}, "sites": [["Cr", "4e", 0, 0.1118, 0.25], ["P", "8f", 0.2154, 0.4083, 0.2352], ["O", "8f", 0.1277, 0.0796, 0.658], ["O", "8f", 0.1509, 0.2598, 0.1846], ["O", "8f", 0.1558, 0.4958, 0.4508]], "relaxed_in": "r²SCAN+U (U = 1 eV on Cr)", "starting_structure": "a calculated one from the Materials Project"}, "values": {"electronic_permittivity": 2.74, "refractive_index": 1.66, "principal_refractive_indices": [1.644, 1.659, 1.662], "birefringence": 0.018, "reflectance_below_the_gap": 0.061, "electronic_polarisability_Å3_per_formula_unit": 9.43, "electronic_permittivity_tensor": [[2.72, 0, 0.03], [0, 2.76, 0], [0.03, 0, 2.73]], "born_charges_e": [{"site": "Cr", "mean": 2.37, "tensor": [[2.56, 0, 0.39], [0, 2.25, 0], [0.33, 0, 2.31]]}, {"site": "P", "mean": 3.8, "tensor": [[3.43, 0.54, -0.25], [0, 3.81, 0.07], [-0.15, 0.12, 4.16]]}, {"site": "O1", "mean": -1.64, "tensor": [[-2.01, -0.35, -0.5], [-0.22, -1.2, 0.14], [-0.43, 0.13, -1.71]]}, {"site": "O2", "mean": -1.55, "tensor": [[-1.44, -0.69, 0.02], [-0.6, -2.1, -0.08], [-0.05, -0.18, -1.09]]}, {"site": "O3", "mean": -1.8, "tensor": [[-1.26, 0.42, 0.53], [0.33, -1.63, -0.98], [0.47, -1.16, -2.51]]}]}, "ground_state": {"method": "r²SCAN+U", "program": "dft", "energy_above_hull_meV_per_atom": 79, "magnetic_order": "antiferromagnetic"}, "notes_on_the_results": {"notes": ["The remaining notes are on the crystal's structure and ground state.", "Another structure of this formula, one from the Materials Project in space group C2/c too but with its atoms arranged differently, lies 28 meV per atom below the crystal."]}, "run_times": {"this_property": ["HSE06 single point (18 atoms, 24 k-points, spin-polarised): 2.4 min on 16 vCPUs (AMD EPYC).", "HSE06 DFPT permittivity and Born charges with their ground state (18 atoms, 24 k-points, further k-points of its own for the field's response, spin-polarised): 6.2 min on 32 vCPUs (Intel Xeon).", "Together these used 4.0 vCPU-hours."]}}